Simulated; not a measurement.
{"formula": "Sc3Ir2Au", "space_group": "P4/mmm", "property": "relaxed structure and formation energy", "method": {"name": "r²SCAN", "program": "dft", "known_error": "On alloys and other crystals with few anions or none in our tests, it missed measured formation enthalpies by 0.05 eV per atom and volumes by 1.5% on average. Its competing phases and elements may have used any of our builds. Put on one zero, their energies agreed within 0.13 meV per atom in nine of ten, but about one magnetic run in fifty ended in another state."}, "notes": ["A learned potential took the relaxation's first steps, and DFT finished it. No distortion of lower symmetry was looked for, except any that an order of spins or orbitals brings, so the crystal may be unstable against one.", "The values with spin–orbit coupling rest on a further run, with no atom moved. All the others leave it out.", "The hull is built from a list of measured and predicted phases of these elements, in the same method. Most of those were relaxed by a learned potential and then loosely by DFT, which in a few left the potential's cell as it was.", "In our tests the cohesive energies of 22 transition metals missed by 0.4 eV per atom on average, and a compound carries its elements' errors in proportion.", "The states at the Fermi level are averaged over about 0.1 eV.", "A label such as Sc1 counts that element's sites, in the structure's order.", "The formation energy is relative to hcp Sc (ferromagnetic in r²SCAN, unlike the real metal; the moments lower that metal by about 40 meV per Sc atom), fcc Ir and fcc Au.", "Our list of phases has no other structure of this formula, so none was compared."], "values": {"formation_energy_eV_per_atom": -1.034, "energy_above_hull_meV_per_atom": 4, "cohesive_energy_eV_per_atom": 5.99, "band_gap_eV": 0.0, "states_at_fermi_level_per_eV_per_atom": 0.37, "unenhanced_sommerfeld_coefficient_mJ_per_K2_per_mol_of_atoms": 0.87, "density_g_per_cm3": 11.32, "volume_Å3_per_atom": 17.51, "magnetic_order": "none", "formation_energy_with_spin_orbit_eV_per_atom": -1.032, "band_gap_with_spin_orbit_eV": 0.0, "states_at_fermi_level_with_spin_orbit_per_eV_per_atom": 0.33, "dimensions_of_bonding": 3, "is_polar": false, "nearest_neighbours_Å": {"Sc–Ir": 2.77, "Sc–Au": 2.94}, "neighbours": {"Sc1": "8 Ir at 2.80 Å and 6 Sc (4 at 3.18 and 2 at 3.31 Å)", "Sc2": "4 Ir at 2.77 Å, 4 Au at 2.94 Å and 5 Sc (4 at 3.18 and 1 at 3.31 Å)", "Ir": "8 Sc (4 at 2.77 and 4 at 2.80 Å) and 4 Ir at 3.18 Å", "Au": "8 Sc at 2.94 Å and 4 Au at 3.18 Å"}, "shortest_distances_of_other_pairs_Å": {"Ir–Au": 3.53}, "lowest_mixture_of_other_formulas": [{"formula": "Sc5Ir4Au", "space_group": "P4/mmm", "share_of_atoms": 0.833, "formation_energy_eV_per_atom": -1.073, "structure_is_from": "Alexandria"}, {"formula": "ScAu", "space_group": "Cmcm", "share_of_atoms": 0.167, "formation_energy_eV_per_atom": -0.86, "structure_is_by_analogy": true}], "energy_above_that_mixture_meV_per_atom": 4}, "structure": {"cell": {"a": 3.176, "c": 10.417}, "sites": [["Sc", "1a", 0, 0, 0], ["Sc", "2g", 0, 0, 0.3175], ["Ir", "2h", 0.5, 0.5, 0.1612], ["Au", "1d", 0.5, 0.5, 0.5]], "relaxed_in": "r²SCAN", "before_relaxation": {"source": "a calculated one from the Alexandria database", "space_group": "P4/mmm", "cell": {"a": 3.198, "c": 10.456}, "sites": [["Sc", "1a", 0, 0, 0], ["Sc", "2g", 0, 0, 0.3158], ["Ir", "2h", 0.5, 0.5, 0.161], ["Au", "1d", 0.5, 0.5, 0.5]]}}, "notes_on_the_results": {"notes": ["The ScAu in the mixture lies 5 meV per atom below a measured form, which is in space group Pm-3m (COD 1510291).", "The relaxed crystal is itself among the listed phases, one from Alexandria.", "No lower state came from starting with parallel spins."]}, "run_times": {"relaxation_and_ground_state": ["The learned potential PET-MAD, first guess at the structure, which DFT may not use (6 atoms): 8 s on 4 vCPUs (AMD EPYC).", "r²SCAN single point, 5 runs (6 atoms): from 8 s (288 k-points, light settings) to 13 s (288 k-points, spin-polarised, light settings) on 4 vCPUs (AMD EPYC), summing to 56 s.", "r²SCAN relaxation (6 atoms, 384 k-points, 5 steps): 14 s on 4 vCPUs (AMD EPYC).", "r²SCAN relaxation (6 atoms, 864 k-points, 5 steps): 11 s on 16 vCPUs (AMD EPYC).", "r²SCAN single point with band energies (6 atoms, 432 k-points, bands at 207 k-points): 19 s on 4 vCPUs (AMD EPYC).", "r²SCAN single point with density of states (6 atoms, 243 k-points, 1,944-point k-mesh for the density of states): 13 s on 4 vCPUs (AMD EPYC).", "r²SCAN+SOC single point with density of states (6 atoms, 243 k-points, 1,944-point k-mesh for the density of states): 12 s on 16 vCPUs (AMD EPYC).", "Together these used 13 vCPU-minutes."]}}